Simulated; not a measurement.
{"formula": "Mn5Ru3", "space_group": "Cmmm", "property": "optical response and colour of a metal", "method": {"name": "r²SCAN", "program": "dft", "known_error": "In our tests on 21 metals, its reflectance near 633 nm missed the measured one by 4 percentage points in the median, but by 19 to 28 in copper, TiN and AuAl₂, and in an earlier test by 38 in VN."}, "notes": ["The spectrum is that of independent particles, without local fields or spin–orbit coupling. The free electrons' damping isn't calculated, but taken as 0.1 eV. The transitions between bands are smeared by 0.1 eV, and their lifetimes, which would smooth peaks and dips, are left out.", "A reflectance is a flat surface's at normal incidence, and the colour is that of its mirror reflection in daylight. They and ε are means over polarisations. The film is free-standing and has that mean ε, and the sunlight is AM1.5G. The sphere is far smaller than the wavelength, and a value for a range is a mean over photon energy.", "These are the figures of the magnetic order that is given, and can change much with that order. The plasma energy and colour can be far off if the moments are false.", "The lowest plasmon is taken as the first energy at which ε₁ rises through zero with an ε₂ under 2, or under 5 if that zero is sharp. The strongest peak of energy loss can lie far higher. Over 8 eV ε₁ often grazes zero, so the plasmon can be many eV wide, and another zero could have counted. Its energy hasn't been tested against measurement.", "The remaining notes are on the crystal's structure and ground state.", "r²SCAN can give a metal moments that are too large, or that the real one lacks, and can choose the wrong order.", "r²SCAN's large moments on Mn made several metals' volumes over 5% too large in our tests."], "values": {"unscreened_plasma_energy_of_free_electrons_eV": 3.62, "least_unscreened_plasma_energy_over_polarisations_eV": 3.31, "polarisation_of_plasmon_and_onset": "along c", "lowest_plasmon_eV": 10.55, "interband_onset_eV": null, "reflectance_percent": {"450 nm": 62, "550 nm": 61, "633 nm": 61, "650 nm": 61}, "permittivity_at_633_nm": {"ε1": 3.8, "ε2": 35}, "interband_ε2": {"0.5 eV": 81, "0.75 eV": 61, "1 eV": 44, "1.25 eV": 38, "1.5 eV": 35, "2 eV": 34, "3 eV": 23, "5 eV": 8.5}, "colour_CIELAB": {"L*": 83, "a*": 0, "b*": -1, "C*": 1}, "sunlight_absorbed_by_an_opaque_piece_percent": 37, "daylight_through_a_10_nm_film_percent": 12, "width_of_hyperbolic_range_eV": 0.0, "absorption_of_a_small_sphere_in_water_um2_per_um3": {"400 to 700 nm": 9.0, "700 to 1350 nm": 3.5}, "mean_interband_ε2_from_800_to_2500_nm": 50}, "structure": {"cell": {"a": 7.564, "b": 7.332, "c": 3.901}, "sites": [["Mn", "2a", 0, 0, 0], ["Mn", "4e", 0.25, 0.25, 0], ["Mn", "4h", 0.2694, 0, 0.5], ["Ru", "2b", 0.5, 0, 0], ["Ru", "4j", 0, 0.2285, 0.5]], "relaxed_in": "r²SCAN", "starting_structure": "a calculated one from the Alexandria database"}, "ground_state": {"method": "r²SCAN", "program": "dft", "energy_above_hull_meV_per_atom": 2, "magnetic_order": "ferrimagnetic"}, "notes_on_the_results": {"notes": ["The free electrons' plasma energy is 3.62 eV (3.4 along a, 3.3 along b and 4.1 along c). The plasmon is given for light polarised along c, where the crystal conducts best. That polarisation's ε₁ first rises through zero at 1.16 eV, but with an ε₂ of 39 that is too damped to count as a plasmon. The lowest zero that is sharp, or has little loss, is the plasmon at 10.55 eV.", "For light polarised along c, the ε₂ of the transitions between bands is already over 1 at 0.3 eV, the lowest energy that is looked at, so no onset is given. A clear window, in which it stays under 1 just above the plasmon, is looked for only where the plasmon lies under 5 eV.", "At 633 nm, depending on the polarisation, it reflects 61% along a, 59% along b and 62% along c, a contrast of 3 points.", "The absorption of a small sphere of it in water has no strong, clear peak between 0.5 and 5 eV, but rises to 58 μm² per μm³ by 5 eV. The sphere's plasmon needs ε₁ near −3.5 and a small ε₂.", "From 0.51 eV to 1.16 eV, ε₁ is negative for one polarisation and positive for another, and that is the widest of several such stretches. But to count as hyperbolic it has to be larger in size than ε₂ in both, and no such range is 0.05 eV wide. Within that stretch it comes nearest at 0.70 eV, where ε is −14 + 64i along a, 10 + 72i along b and −13 + 71i along c."]}, "run_times": {"this_property": ["r²SCAN single point with independent-particle optics (8 atoms, 800 k-points, 200-point k-mesh for the optics, 141 bands, k·p interpolation between the k-points, spin-polarised): 54 s on 16 vCPUs (AMD EPYC)."]}}